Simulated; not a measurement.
{"formula": "Mn4Co3Ni", "space_group": "P4/mmm", "property": "relaxed structure and formation energy", "method": {"name": "r²SCAN", "program": "dft", "known_error": "On magnetic metals in our tests, it missed measured formation enthalpies by 0.08 eV per atom and volumes by 2% on average. Its competing phases and elements may have used any of our builds. Put on one zero, their energies agreed within 0.13 meV per atom in nine of ten, but about one magnetic run in fifty ended in another state."}, "notes": ["A learned potential took the relaxation's first steps, and DFT finished it. No distortion of lower symmetry was looked for, except any that an order of spins or orbitals brings, so the crystal may be unstable against one.", "The hull is built from a list of measured and predicted phases of these elements, in the same method. Most of those were relaxed by a learned potential and then loosely by DFT, which in a few left the potential's cell as it was.", "In our tests the cohesive energies of 22 transition metals missed by 0.4 eV per atom on average, and a compound carries its elements' errors in proportion.", "The states at the Fermi level are averaged over about 0.1 eV.", "A label such as Mn1 counts that element's sites, in the structure's order.", "Our list of phases has no other structure of this formula, so none was compared.", "r²SCAN puts the magnetic metals Cr, Fe and Co too low in energy beside many of their compounds, so one that has been made can seem unstable, most of all where that element is among its competing phases. In our tests, the formation energies of CoSb, Co₂P, Zr₂Co, HfCo₂, FeGe, FeSi and Cr₃Si lay about 0.1 to 0.2 eV per atom above measured ones, but those of Pt's alloys with Cr or Fe (CrPt₃, FePt, FePt₃ and Fe₃Pt) lay about as far below.", "r²SCAN can give a metal moments that are too large, or that the real one lacks, and can choose the wrong order.", "r²SCAN's large moments on Mn made several metals' volumes over 5% too large in our tests."], "structure": {"cell": {"a": 2.859, "c": 11.462}, "sites": [["Mn", "2g", 0, 0, 0.1233], ["Mn", "2g", 0, 0, 0.3701], ["Co", "1c", 0.5, 0.5, 0], ["Co", "2h", 0.5, 0.5, 0.2464], ["Ni", "1d", 0.5, 0.5, 0.5]], "relaxed_in": "r²SCAN", "before_relaxation": {"source": "a guess, made by putting other elements into another crystal's structure, and relaxing or resizing it with learned potentials", "space_group": "P4/mmm", "cell": {"a": 2.858, "c": 11.44}, "sites": [["Mn", "2g", 0, 0, 0.124], ["Mn", "2g", 0, 0, 0.3708], ["Co", "1c", 0.5, 0.5, 0], ["Co", "2h", 0.5, 0.5, 0.2478], ["Ni", "1d", 0.5, 0.5, 0.5]]}}, "values": {"formation_energy_eV_per_atom": -0.176, "energy_above_hull_meV_per_atom": 50, "cohesive_energy_eV_per_atom": 4.14, "band_gap_eV": 0.0, "states_at_fermi_level_per_eV_per_atom": 0.64, "unenhanced_sommerfeld_coefficient_mJ_per_K2_per_mol_of_atoms": 1.51, "density_g_per_cm3": 8.07, "volume_Å3_per_atom": 11.71, "magnetic_order": "ferromagnetic", "kind_of_order_is_decided_in_this_method": true, "net_moment_μB_per_formula_unit": 17.1, "dimensions_of_bonding": 3, "is_polar": false, "nearest_neighbours_Å": {"Mn–Co": 2.46, "Mn–Ni": 2.51}, "neighbours": {"Mn1": "8 Co (4 at 2.46 and 4 at 2.47 Å) and 6 Mn (2 at 2.83 and 4 at 2.86 Å)", "Mn2": "4 Co at 2.47 Å, 4 Ni at 2.51 Å and 6 Mn (1 at 2.83, 4 at 2.86 and 1 at 2.98 Å)", "Co1": "8 Mn at 2.47 Å and 6 Co (2 at 2.82 and 4 at 2.86 Å)", "Co2": "8 Mn (4 at 2.46 and 4 at 2.47 Å), 5 Co (1 at 2.82 and 4 at 2.86 Å) and 1 Ni at 2.91 Å", "Ni": "8 Mn at 2.51 Å, 4 Ni at 2.86 Å and 2 Co at 2.91 Å"}, "lowest_mixture_of_other_formulas": [{"formula": "Mn8Co3Ni5", "space_group": "Pm-3m", "share_of_atoms": 0.4, "formation_energy_eV_per_atom": -0.282, "structure_is_from": "our own calculations"}, {"formula": "MnCo2", "space_group": "Cmmm", "share_of_atoms": 0.3, "formation_energy_eV_per_atom": -0.151, "structure_is_from": "our own calculations"}, {"formula": "Mn2Co", "space_group": "I4/mmm", "share_of_atoms": 0.3, "formation_energy_eV_per_atom": -0.227, "structure_is_from": "our own calculations"}], "energy_above_that_mixture_meV_per_atom": 50}, "notes_on_the_results": {"notes": ["The formation energy is relative to antiferromagnetic δ-Mn (lower in r²SCAN than its usual form), ferromagnetic fcc Co (lower in r²SCAN than its usual form) and ferromagnetic fcc Ni.", "The relaxed crystal is itself among the listed phases, one built by analogy with a form of Co₃NiBe₄."]}, "run_times": {"relaxation_and_ground_state": ["The learned potential PET-OMat, first guess at the structure, which DFT may not use (8 atoms): 11 s on 4 vCPUs (AMD EPYC).", "r²SCAN single point, 22 runs (spin-polarised): from 11 s (8 atoms, 98 k-points) to 73 s (16 atoms, 242 k-points, light settings) on 4 vCPUs (AMD EPYC), summing to 11 min.", "r²SCAN single point, 18 runs (16 atoms, spin-polarised): from 13 s to 31 s (both of those: 256 k-points, light settings) on 16 vCPUs (AMD EPYC), summing to 5.8 min.", "r²SCAN relaxation, 5 runs (spin-polarised): from 9 s (8 atoms, 392 k-points, 5 steps) to 54 s (16 atoms, 200 k-points, 11 steps) on 16 vCPUs (AMD EPYC), summing to 2.5 min.", "r²SCAN single point with band energies (8 atoms, 864 k-points, bands at 207 k-points, spin-polarised): 18 s on 16 vCPUs (AMD EPYC).", "Together these used 3.1 vCPU-hours."]}}